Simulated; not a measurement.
{"formula": "Ni6AlAs", "space_group": "P4/mmm", "property": "electric field gradients and quadrupole couplings", "method": {"name": "r²SCAN", "program": "our DFT code", "known_error": "In our tests on 74 crystals, none a known magnet or with a U, 83 quadrupole couplings lay typically 10% from the measured ones, but small ones can be far off, and in four salts with nearly degenerate d orbitals Fe's Mössbauer splittings were mostly 1.6 to 3 times too large."}, "notes": ["The gradients are for atoms at rest. Vzz is the tensor's principal value of largest size. A coupling is the size of eQVzz/h, for the isotope's tabulated quadrupole moment Q (Stone, IAEA, INDC(NDS)-0833, 2021). A site's number counts its element's sites in the structure's order.", "The gradients are those of the magnetic state, whose order, uneven filling of the orbitals or slight distortion can give a site a gradient or an asymmetry that the structure's symmetry forbids. Where it makes a site's atoms differ, the largest is given. An NQR line leaves out the hyperfine field of that order, which would split it."], "caution": "Some of these results are doubtful; see the notes after them.", "structure": {"cell": {"a": 3.523, "c": 7.105}, "sites": [["Ni", "1a", 0, 0, 0], ["Ni", "1b", 0, 0, 0.5], ["Ni", "4i", 0, 0.5, 0.2504], ["Al", "1c", 0.5, 0.5, 0], ["As", "1d", 0.5, 0.5, 0.5]], "relaxed_in": "r²SCAN", "starting_structure": "a calculated one, made by putting other elements into a structure from the Materials Project or the Crystallography Open Database and relaxing it with the learned potential PET-OMat"}, "values": {"sites": {"Ni1": {"Vzz_1e21_V_per_m2": -2.98, "asymmetry": 0.0, "isotope": "61Ni", "quadrupole_coupling_size_MHz": 11.7, "highest_NQR_line_MHz": 5.83}, "Ni2": {"Vzz_1e21_V_per_m2": -6.09, "asymmetry": 0.0, "isotope": "61Ni", "quadrupole_coupling_size_MHz": 23.9, "highest_NQR_line_MHz": 11.9}, "Ni3": {"Vzz_1e21_V_per_m2": -4.39, "asymmetry": 0.31, "isotope": "61Ni", "quadrupole_coupling_size_MHz": 17.2, "highest_NQR_line_MHz": 8.73}, "Al": {"Vzz_1e21_V_per_m2": -0.08, "asymmetry": 0.0, "isotope": "27Al", "quadrupole_coupling_size_MHz": 0.278, "highest_NQR_line_MHz": 0.084}, "As": {"Vzz_1e21_V_per_m2": 1.9, "asymmetry": 0.0, "Vzz_axis": "along c", "isotope": "75As", "quadrupole_coupling_size_MHz": 14.3, "highest_NQR_line_MHz": 7.16}}}, "ground_state": {"method": "r²SCAN", "program": "our DFT code", "energy_above_hull_meV_per_atom": 28, "magnetic_order": "antiferromagnetic", "kind_of_order_is_decided_in_this_method": false}, "notes_on_the_results": {"notes": ["By Löwdin's projections, As's p orbital along the axis of Vzz holds 1.22 electrons, and the two across it 1.25 each on average. These counts move charge from anions to cations, so they compare only between sites with like neighbours, and to about 0.03 electron. In our tests an imbalance of under 0.2 electron followed the gradient poorly.", "The gradient at Ni1, Ni2 and Ni3 is less sure than the known error says. In our repeats of gradients over 0.3 × 10²¹ V/m² that passed our other checks, our DFT code's and VASP's sizes differed by over a quarter at 17 of 48 sites of Ni and 12 of 44 of Ir, against 4% of all others.", "At Ni1, Ni2, Ni3 and Al, a coarser mesh of k-points may change the gradient by up to a quarter, or by 0.04 × 10²¹ V/m² where it is small.", "The remaining notes are on the crystal's structure and ground state.", "The magnetic order is undecided, since the lowest states are too close to rank with confidence. Only some starts reach its moments, and DFT often gives such a metal moments that the real one lacks, so this one's may not be real."]}, "run_times": {"this_property": ["Our DFT code, r²SCAN single point with electric field gradients, 2 runs (16 atoms, spin-polarised): 26 s (484 k-points) and 40 s (1,014 k-points) on 16 vCPUs (AMD EPYC).", "Our DFT code, r²SCAN single point (16 atoms, 484 k-points, spin-polarised): 32 s on 16 vCPUs (AMD EPYC).", "Together these used 26 vCPU-minutes."]}}